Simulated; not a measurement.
{"formula": "CaLaPd5Ge2", "space_group": "P4/mmm", "property": "plasma frequency and Fermi velocity", "method": {"name": "r²SCAN", "program": "The DFT code and BoltzTraP2 26.3.1", "known_error": "In our tests on 28 metals, its plasma frequencies missed the measured ones by 13% in the median and were mostly too high, most of all in the magnets Fe and FeSn, at 1.7 and 2.6 times the measured."}, "notes": ["BoltzTraP2 interpolated the bands from 1903 irreducible k-points. The sums over the Fermi surface are at 300 K, without spin–orbit coupling. The plasma frequency is Drude's, unscreened. All electrons are taken to have one mean free path λ, which isn't calculated. Correlations that make electrons heavier are left out."], "values": {"plasma_frequency_eV": 4.02, "rms_fermi_velocity_1e5_m_per_s": 5.43, "resistivity_times_mean_free_path_1e-16_ohm_m2": 17.7, "lowest_plasma_frequency_eV": 3.56, "highest_plasma_frequency_eV": 4.23, "resistivity_times_mean_free_path_along_best_axis_1e-16_ohm_m2": 15.6, "resistivity_times_mean_free_path_along_worst_axis_1e-16_ohm_m2": 24.2}, "structure": {"cell": {"a": 4.291, "c": 9.135}, "sites": [["Ca", "1a", 0, 0, 0], ["La", "1b", 0, 0, 0.5], ["Pd", "1d", 0.5, 0.5, 0.5], ["Pd", "4i", 0, 0.5, 0.2707], ["Ge", "2h", 0.5, 0.5, 0.137]], "relaxed_in": "r²SCAN", "starting_structure": "a calculated one from the Alexandria database"}, "ground_state": {"method": "r²SCAN", "program": "dft", "energy_above_hull_meV_per_atom": 40, "magnetic_order": "none"}, "notes_on_the_results": {"notes": ["The plasma frequency is 4.23 eV in the ab plane and 3.56 along c, with a root mean square of 4.02. On their own k-mesh, these sums have 0.39 states per eV and atom at the Fermi level.", "The resistivity times λ is 15.6 × 10⁻¹⁶ Ω m² in the ab plane and 24.2 along c, with a harmonic mean of 17.7."]}, "run_times": {"this_property": ["r²SCAN single point with band energies (9 atoms, 294 k-points, bands at 56 k-points): 16 s on 4 vCPUs (AMD EPYC).", "r²SCAN single point with band energies, 9 runs (9 atoms, 294 k-points): from 9 s (bands at 126 k-points) to 23 s (bands at 320 k-points) on 16 vCPUs (AMD EPYC), summing to 2.6 min.", "BoltzTraP2, band interpolation and Boltzmann transport, 5 runs (9 atoms, 5 bands): from 5 s (56 irreducible k-points) to 40 s (1,903 irreducible k-points) on 4 vCPUs (AMD EPYC), summing to 67 s.", "Together these used 48 vCPU-minutes."]}}